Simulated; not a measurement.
{"formula": "Ta5Se8", "space_group": "C2/m", "property": "surface energy and work function", "of": {"face": "(2 0 -1)", "termination": "half a plane of Ta, with Se at 1.19 Å beneath it as cut"}, "method": {"name": "r²SCAN on a slab", "program": "dft", "known_error": "In our r²SCAN tests on four faces of Fe and Ni, work functions were 0.25 to 1.0 eV too low, and Fe's mean surface energy matched measurement; other magnets' are untested."}, "notes": ["The slab was started in the crystal's magnetic order, and no other was tried at the face.", "The surface stress is rough: in our test on one face of a metal, it went from 0.8 to 1.9 N/m with the mesh and the thickness.", "The moments are sizes, for each element's outermost atoms, however deep those lie. Each is within a sphere whose radius is about 0.4 of its atom's shortest bond, so a change in that bond at the face changes the value by that alone.", "The cut leaves half of one plane on each side, and a face that ends in a whole plane can have very different values.", "The cut breaks 6.7 Ta–Se (2.63 to 2.64 Å) and 2.2 Ta–Ta (3.18 Å) bonds per nm², for the two new faces together.", "The slab is bare and stoichiometric. A learned potential (PET-OMat) chose its cut and starting positions, from which r²SCAN relaxed it. A reconstruction may have been missed, and no other thickness was tried.", "The values leave out spin–orbit coupling.", "The remaining notes are on the crystal's structure and ground state.", "The magnetic orders were compared without spin–orbit coupling, which is strong on Ta, and can change which is lowest.", "r²SCAN can give a metal moments that are too large, or that the real one lacks, and can choose the wrong order."], "structure": {"cell": {"a": 12.376, "b": 7.289, "c": 8.609, "beta": 134.56}, "sites": [["Ta", "2a", 0, 0, 0], ["Ta", "4h", 0, 0.3072, 0.5], ["Ta", "4i", 0.2866, 0, 0.0652], ["Se", "4i", 0.0112, 0, 0.3175], ["Se", "4i", 0.427, 0, 0.6617], ["Se", "8j", 0.2061, 0.2571, 0.1721]], "relaxed_in": "r²SCAN", "starting_structure": "a guess, made by putting other elements into another crystal's structure, and relaxing or resizing it with learned potentials", "slab": {"atoms": 52, "thickness_A": 12.4, "surface_cell": {"a": 7.14, "b": 12.54, "gamma": 88.6}}}, "values": {"surface_energy_J_per_m2": 0.64, "work_function_eV": 4.13, "tensile_surface_stress_averaged_over_directions_N_per_m": -0.6, "outer_atoms_move_out_from_slab_middle_A": {"Ta": -0.69}, "moment_within_spheres_of_topmost_atoms_μB": {"Ta": 0.01}, "their_moment_within_spheres_in_the_crystal_μB": {"Ta": 0.56}}, "ground_state": {"method": "r²SCAN", "program": "dft", "energy_above_hull_meV_per_atom": 31, "magnetic_order": "antiferromagnetic"}, "notes_on_the_results": {"notes": ["Another cut of this face gives 0.76 J/m², as the mean of its two sides."]}, "run_times": {"this_property": ["The learned potential PET-OMat, first guess at the structure, which DFT may not use (26 atoms): 13 s on 4 vCPUs (Intel Xeon).", "The learned potential PET-OMat, screening and relaxations of candidate slabs, 3 runs (at most 96 atoms): from 71 s (1 face) to 3.0 min (10 faces) on 16 vCPUs, summing to 5.5 min.", "r²SCAN relaxation in a fixed cell, 6 runs (spin-polarised, cell with vacuum): from 2.5 min (52 atoms, 15 k-points, 8 steps) to 15 min (52 atoms, 18 k-points, 10 steps) on 16 vCPUs, summing to 51 min.", "r²SCAN single point, 8 runs (spin-polarised): from 2.6 min (26 atoms, 64 k-points, cell with vacuum) to 20 min (52 atoms, 240 k-points) on 16 vCPUs (Intel Xeon), summing to 55 min.", "Together these used 30 vCPU-hours.", "These runs were for 4 cuts of its faces together."]}}